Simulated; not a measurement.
{"step": "NH3* + I* → NH2* + HI*", "face": "Mo(321)", "about": "Part of a network of reactions for the thermal atomic layer deposition of Mo on itself. The slab was cut from the crystal at rev-vdW-DF2's lattice (a = 3.149 Å), and is 8.2 Å thick, with its lowest 45% of atoms held. It has narrow (110) terraces, between close-packed steps. In rev-vdW-DF2's tests of this slab with Cl, CO and an adatom, a finer k-mesh than the energies' moved an energy of adsorption by up to 0.02 eV (0.9%), a wider cell (where the site was the same) by 0.010 eV (0.5%), and more held layers by 0.007 eV (0.4%), where the percentages are of those energies' mean size.", "method": "Plane-wave PAW DFT in our DFT code. rev-vdW-DF2 made the structures and vibrations, from starts that learned potentials proposed, and r²SCAN+rVV10, optB88-vdW and RPBE are single points on those structures. optB88-vdW is close kin to rev-vdW-DF2, so their agreement shows little, and RPBE has no dispersion, so it binds large fragments too weakly. A star marks what is adsorbed. Each fragment is alone in its cell on a clean face, where a film that grows is crowded and rough. Energies are electronic, with no zero-point energy unless they say so. The slab is Mo66, with its lowest 30 atoms held, in a cell of 1.11 nm² by 25 Å, with a dipole correction. Its k-mesh is 2×2 shifted for structures and 3×3 for energies, which are extrapolated from a Gaussian smearing of 0.2 eV. Each energy had a search for lower electronic states. rev-vdW-DF2's also tested for a magnet, and the other methods have spin only where it found one. Wavenumbers are with the slab held still, so by the reduced mass the stretch of a bond to one of its atoms is too low, by up to about half where that atom is much the lighter. Reactants and products are each at their lowest found, and apart, from runs that aren't among those timed here. Atoms count as bonded within 1.22 times the sum of their covalent radii plus 0.1 Å, and hollows of different stacking aren't told apart.", "search": "The learned potential PET-MAD began 36 scans and 80 guesses with the bonds half made, and refined the lowest, which it also tried at 24 other places. Another learned potential climbed from 32 copies of the lowest tops. DFT tried 2 of the lowest paths, and a lower one may exist. Moves between sites and conformers are taken to be faster than the step. One calculator jumped between all these structures, which is the likely cause of any warning on its trajectory's energy.", "known_errors": ["Against 15 barriers of small molecules on Ru, Rh, Ir and NiAl, derived from measurements (three are those of functionals that match molecular beams, one of them RPBE), the mean absolute error was 0.41 eV (46% of the mean size) in rev-vdW-DF2, 0.50 (55%) in r²SCAN+rVV10, 0.35 (39%) in optB88-vdW and 0.16 (18%) in RPBE. On average rev-vdW-DF2 put the 7 from the gas 0.56 eV (77%) too low, the 5 splittings on the surface 0.29 eV (31%) too low and the 3 recombinations 0.28 eV (22%) too high. In rev-vdW-DF2, 29 differences between them of over 0.2 eV (0.87 on average) were 58% off, and 86% had the right sign. So rev-vdW-DF2 missed our pass mark (0.2 eV and 25%, with differences under 50% off and 85% right in sign). RPBE met it. Trends between faces are barely tested. No measured case had a halogen, a precursor or a large ligand, or was on Mo or a silicide.", "A random 162 steps were searched again on PET-MAD alone, about three times as hard and from another seed. In rev-vdW-DF2 its top was over 0.1 eV lower (about 14% of a typical barrier) in 24, and that much higher in 11. Only 10 of the lower ones were converged saddles that lead to the products, and those were at most 0.5 eV lower.", "As a test of the program alone, VASP made r²SCAN+rVV10 single points on the same structures for 1099 steps of smaller fragments without spin. Its barriers differed from our DFT code's by a mean 0.004 eV (0.6% of their mean size), and by at most 0.03."], "outcome": "The top is a saddle that was converged on DFT's forces, with a negative curvature along its mode. DFT relaxations from its two sides gave the structures before and after it. Those could stop at 0.05 eV/Å, so either may be a shelf and no true minimum.", "top_above_the_reactants_eV": {"rev-vdW-DF2": 1.5, "r²SCAN+rVV10": 1.6, "optB88-vdW": 1.46, "RPBE": 1.49, "range": "0.14 eV, 9% of their mean size (0.14 eV without RPBE)"}, "reaction_energy_eV": {"rev-vdW-DF2": 1.17, "r²SCAN+rVV10": 1.28, "optB88-vdW": 1.16, "RPBE": 1.22, "range": "0.12 eV, 10% of their mean size (0.12 eV without RPBE)", "signs": "agree"}, "rates": {"about": "By transition-state theory, at kT/h over the highest in free energy of the top and the two sides, with no tunnelling, diffusion or count of equivalent paths. Where two fragments meet, a constant is per site, and is to be multiplied by both coverages. The adsorbate's atoms vibrate harmonically on a rigid slab, with imaginary modes and those under 50 cm⁻¹ raised to that, which understates the entropy of what is loosely bound.", "°C": [200, 300, 400], "forward": {"rev-vdW-DF2_zero_point_change_to_the_top_eV": -0.19, "rev-vdW-DF2_prefactor_over_the_top_at_300_°C_per_s": "1.0e+12", "log10_rate_constant_per_s": {"rev-vdW-DF2": [-1.9, 0.5, 2.3], "r²SCAN+rVV10": [-3.0, -0.4, 1.5], "optB88-vdW": [-1.6, 0.8, 2.5], "RPBE": [-1.9, 0.6, 2.3], "range": [1.4, 1.2, 1.0], "range_without_RPBE": [1.4, 1.2, 1.0]}}, "backward": {"rev-vdW-DF2_zero_point_change_to_the_top_eV": -0.02, "rev-vdW-DF2_prefactor_over_the_top_at_300_°C_per_s": "6.5e+12", "log10_rate_constant_per_s": {"rev-vdW-DF2": [9.5, 10.2, 10.6], "r²SCAN+rVV10": [9.6, 10.2, 10.6], "optB88-vdW": [9.8, 10.4, 10.8], "RPBE": [10.1, 10.6, 11.0], "range": [0.6, 0.4, 0.4], "range_without_RPBE": [0.3, 0.2, 0.2]}}}, "in_rev-vdW-DF2": {"apart": {"NH3*": "N to 1 Mo", "I*": "I to 3 Mo", "HI*": "I to 2 Mo", "NH2*": "N to 2 Mo"}, "along_the_path": {"before": {"eV_against_the_top_on_the_structures_mesh": -1.58, "parting_N1–H4_Å": 1.03, "forming_H4–I5_Å": 3.41, "bonded": "N to 1 Mo; I to 2 Mo"}, "top": {"eV_against_the_top_on_the_structures_mesh": 0.0, "parting_N1–H4_Å": 2.17, "forming_H4–I5_Å": 1.7, "bonded": "N to 2 Mo; I to 1 Mo"}, "after": {"eV_against_the_top_on_the_structures_mesh": -0.08, "parting_N1–H4_Å": 3.31, "forming_H4–I5_Å": 1.71, "bonded": "N to 2 Mo; I to 1 Mo"}}, "at_the_top": {"bonds_to_the_slab_Å": {"N1–Mo(s)": [2.16, 2.21], "I5–Mo(s)": [2.79]}, "own_bonds_Å": {"N1–H2": 1.03, "N1–H3": 1.02, "H4–I5": 1.7}, "bader_charge_e": -0.55, "bader_charges_e": {"N1": -1.22, "H2": 0.36, "H3": 0.36, "H4": -0.03, "I5": -0.01}, "work_function_eV": {"clean": 4.45, "with_it": 3.83}, "d_band_centre_of_the_bonded_atoms_when_clean_eV": -0.15, "largest_move_of_a_slab_atom_Å": 0.1, "wavenumbers_cm-1": "204i 18 86 92 113 294 300 428 548 681 719 1467 1663 3328 3416", "structure_Å": "N1 0.00 0.00 1.76; H2 0.56 0.75 2.17; H3 -0.55 -0.45 2.49; H4 1.59 -1.21 2.60; I5 2.84 -2.36 2.75; Mo(s) 0.82 -1.16 0.07; Mo(s) -1.16 0.74 0.09; Mo(s) 2.89 -3.10 0.06"}}, "run_times": ["a search for a fragment's poses with the learned potential PET-MAD (70 atoms): 137 s on 16 vCPUs (AMD EPYC).", "a search for a step's saddles with the learned potential PET-MAD (71 atoms): 2,252 s on 16 vCPUs (AMD EPYC).", "rev-vdW-DF2 search for a saddle and its ends in our DFT code, with the learned potential PET-MAD choosing the steps, 2 runs (71 atoms): 582 to 810 s each on 16 vCPUs (AMD EPYC, Intel Xeon).", "rev-vdW-DF2 relaxation of a slab in our DFT code (66 atoms): 29 s on 16 vCPUs (AMD EPYC).", "rev-vdW-DF2 single point on a slab in our DFT code, with a search for lower electronic states, 3 runs (66 to 71 atoms): 16 to 584 s each on 16 vCPUs (AMD EPYC, Intel Xeon).", "r²SCAN+rVV10 single point on a slab in our DFT code, with a search for lower electronic states, 2 runs (66 to 71 atoms): 117 to 296 s each on 16 vCPUs (AMD EPYC, Intel Xeon).", "optB88-vdW single point on a slab in our DFT code, with a search for lower electronic states, 2 runs (66 to 71 atoms): 36 to 78 s each on 16 vCPUs (AMD EPYC).", "RPBE single point on a slab in our DFT code, with a search for lower electronic states, 2 runs (66 to 71 atoms): 34 to 57 s each on 16 vCPUs (AMD EPYC, Intel Xeon).", "searches for saddles and their ends with a learned potential, and not DFT (71 atoms): 32 s on one shared H100.", "rev-vdW-DF2 force constants of an adsorbate by finite differences in our DFT code (71 atoms): 424 s on 16 vCPUs (AMD EPYC)."]}